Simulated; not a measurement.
{"formula": "Ti4Mn3Ga", "space_group": "Pmmm", "property": "Bader charges", "method": {"name": "r²SCAN, with Bader's analysis of the density", "program": "our DFT code", "known_error": "In our tests on over 100 crystals, our DFT code's and VASP's mean charges of an element differed by 0.01 e in the median, and by about 0.3 e at most, in perchlorates, where our DFT code's match a calculation with all the electrons."}, "notes": ["Sites are numbered by element in the order of the structure's list, and are given only where an element's atoms differ by 0.05 e or more.", "A Bader charge is not an oxidation state: in a salt it's usually smaller, and in an alloy it also counts how the atoms share the space.", "Our own script averages the atoms' charges, and gives any maximum of the density on a bond between two like atoms of a non-metal or metalloid to those atoms.", "Electrons between the atoms, as in an electride, count as an atom's unless the density has a maximum there.", "The remaining notes are on the crystal's structure and ground state.", "r²SCAN can give a metal moments that are too large, or that the real one lacks, and can choose the wrong order."], "caution": "The crystal's structure or ground state is in some doubt; see the notes after the results.", "values": {"mean_charges_e": {"Ti": 1.09, "Mn": -1.06, "Ga": -1.17}, "charges_of_unlike_sites_e": {"Mn1": -1.24, "Mn2": -0.97}, "mean_basin_volumes_Å3": {"Ti": 11.0, "Mn": 17.5, "Ga": 19.4}}, "structure": {"cell": {"a": 3.09, "b": 4.403, "c": 8.497}, "sites": [["Ti", "1a", 0, 0, 0], ["Ti", "1c", 0, 0, 0.5], ["Ti", "2r", 0, 0.5, 0.2354], ["Mn", "1f", 0.5, 0.5, 0], ["Mn", "2s", 0.5, 0, 0.2496], ["Ga", "1h", 0.5, 0.5, 0.5]], "relaxed_in": "r²SCAN", "starting_structure": "a calculated one from the Alexandria database"}, "ground_state": {"method": "r²SCAN", "program": "our DFT code", "energy_above_hull_meV_per_atom": 34, "magnetic_order": "ferrimagnetic", "kind_of_order_is_decided_in_this_method": false}, "notes_on_the_results": {"notes": ["The remaining notes are on the crystal's structure and ground state.", "Another structure of this formula, one built by analogy with a form of Ti₄Mn₃Fe, in space group P4/mmm, lies 27 meV per atom below the crystal.", "The magnetic order is undecided, since the lowest states are too close to rank with confidence."]}, "run_times": {"this_property": ["Our DFT code, r²SCAN single point with Bader charges (8 atoms, 704 k-points, spin-polarised): 37 s on 16 vCPUs (AMD EPYC)."]}}